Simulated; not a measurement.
{"formula": "MgIn2SnAs4", "space_group": "I-42m", "property": "Seebeck coefficient against doping and temperature", "of": {"carriers": "electrons"}, "method": {"name": "Boltzmann equation at a constant relaxation time, on r²SCAN's bands with spin–orbit coupling and without rVV10", "program": "The DFT code and BoltzTraP2 26.3.1", "known_error": "In our tests on 18 doped crystals with gaps under 1 eV in r²SCAN, it missed 76 measured coefficients by 24 μV/K in the median, and nine in ten by under 100."}, "notes": ["BoltzTraP2 interpolated the bands from 153 k-points that symmetry leaves distinct, and misses further points near the edges by about 1 meV.", "The undoped values hang on the gap, and the coefficient above all on the assumption that electrons and holes have the same relaxation time. At 300 and 600 K they hold only for a perfect crystal, since a real one's defects can outnumber so few carriers. At 300 K the coefficient can be tens of μV/K off, since the sums count no state over 18 kT from the Fermi level.", "Each mass is that of one parabolic band with as many electrons and the same conductivity or Seebeck coefficient. Those are of the electrons alone, and count the undoped crystal's own among them.", "The values without an axis are for grains of all orientations side by side.", "While one sign of carrier conducts, the coefficient depends on how the relaxation time changes with energy, and not on its length. The second set of values has scattering in proportion to the density of states, which in doped crystals missed measurements by more, nearly always falling short, and sometimes had the wrong sign.", "Doping only moves the Fermi level in the static crystal's bands, which is crude at 10²¹ per cm³. Phonon drag and polarons are left out, and whether the crystal can be so doped or so heated isn't calculated."], "caution": "Some of these results are doubtful; see the notes after them.", "values": {"net_doping_per_cm3": [1e+18, 1e+19, 1e+20, 1e+21], "seebeck_coefficient_microvolt_per_K": {"300 K": [-142, -45, null, null], "600 K": [-229, -90, null, null], "900 K": [-261, -132, null, null]}, "seebeck_coefficient_with_scattering_by_density_of_states_microvolt_per_K": {"300 K": [-90, -10, null, null], "600 K": [-161, -30, null, null], "900 K": [-202, -56, null, null]}, "seebeck_coefficient_by_axis_microvolt_per_K": {"a": {"300 K": [-142, -45, null, null], "600 K": [-229, -90, null, null], "900 K": [-262, -133, null, null]}, "c": {"300 K": [-142, -45, null, null], "600 K": [-228, -89, null, null], "900 K": [-258, -130, null, null]}}, "conductivity_over_relaxation_time_1e18_per_ohm_m_s": {"300 K": [0.43, 2.9, null, null], "600 K": [0.37, 2.8, null, null], "900 K": [0.37, 2.6, null, null]}, "conductivity_over_relaxation_time_by_axis_1e18_per_ohm_m_s": {"a": {"300 K": [0.43, 3.0, null, null], "600 K": [0.38, 2.9, null, null], "900 K": [0.38, 2.6, null, null]}, "c": {"300 K": [0.41, 2.8, null, null], "600 K": [0.35, 2.7, null, null], "900 K": [0.35, 2.4, null, null]}}, "undoped_seebeck_coefficient_microvolt_per_K": {"300 K": -761, "600 K": -361, "900 K": -229}, "undoped_seebeck_coefficient_with_scattering_by_density_of_states_microvolt_per_K": {"300 K": -922, "600 K": -442, "900 K": -281}, "undoped_seebeck_coefficient_by_axis_microvolt_per_K": {"a": {"300 K": -766, "600 K": -366, "900 K": -234}, "c": {"300 K": -749, "600 K": -352, "900 K": -220}}, "undoped_conductivity_over_relaxation_time_1e18_per_ohm_m_s": {"300 K": 2e-05, "600 K": 0.014, "900 K": 0.16}, "undoped_conductivity_over_relaxation_time_by_axis_1e18_per_ohm_m_s": {"a": {"300 K": 2e-05, "600 K": 0.014, "900 K": 0.16}, "c": {"300 K": 1.9e-05, "600 K": 0.014, "900 K": 0.15}}, "undoped_carriers_of_each_sign_per_cm3": {"300 K": 39000000000000.0, "600 K": 3.2e+16, "900 K": 4.3e+17}, "fermi_level_above_the_conduction_band_bottom_eV": {"300 K": [0.05, 0.23, null, null], "600 K": [0.01, 0.22, null, null], "900 K": [-0.04, 0.19, null, null]}, "conductivity_mass_in_electron_masses": {"300 K": [0.066, 0.096, null, null], "600 K": [0.076, 0.1, null, null], "900 K": [0.089, 0.11, null, null]}, "seebeck_mass_in_electron_masses": {"300 K": [0.056, 0.07, null, null], "600 K": [0.062, 0.073, null, null], "900 K": [0.068, 0.079, null, null]}, "highest_power_factor_over_relaxation_time_1e10_W_per_m_K2_s": {"300 K": 0.86, "600 K": 2.4, "900 K": 5.5}, "doping_at_that_power_factor_per_cm3": {"300 K": 1e+18, "600 K": 4e+18, "900 K": 6e+19}, "seebeck_coefficient_at_that_power_factor_microvolt_per_K": {"300 K": -135, "600 K": -133, "900 K": -76}, "with_a_coefficient_of_at_least_100_microvolt_per_K": {"highest_power_factor_over_relaxation_time_1e10_W_per_m_K2_s": {"900 K": 4.5}, "doping_at_that_power_factor_per_cm3": {"900 K": 2e+19}, "seebeck_coefficient_at_that_power_factor_microvolt_per_K": {"900 K": -101}}, "gap_of_these_bands_eV": 0.57}, "structure": {"cell": {"a": 6.075, "c": 12.02}, "sites": [["Mg", "2a", 0, 0, 0], ["In", "4d", 0, 0.5, 0.25], ["Sn", "2b", 0, 0, 0.5], ["As", "8i", 0.2493, 0.2493, 0.1229]], "relaxed_in": "r²SCAN+rVV10", "starting_structure": "a calculated one, made by putting other elements into a structure from the Materials Project or the Crystallography Open Database and relaxing it with the learned potential PET-OMat"}, "ground_state": {"method": "r²SCAN+rVV10", "program": "dft", "energy_above_hull_meV_per_atom": 0, "magnetic_order": "none"}, "notes_on_the_results": {"notes": ["The undoped crystal's own electrons and holes change the coefficient by 10 μV/K or more up to 10¹⁸ per cm³ at 900 K, and the second set's often at heavier doping and lower temperature too. Those values hang on the gap, and on giving electrons and holes the same relaxation time. r²SCAN usually makes a gap too narrow. HSE06 gives these bands a gap of 0.85 eV.", "The bands have a gap of 0.57 eV, against a gap of 0.66 eV without spin–orbit coupling.", "Within 0.3 eV of their bottom, the conduction bands have minima at Γ (one valley).", "A null Seebeck coefficient at one doping is where the Fermi level would lie over 0.5 eV beyond the gap, which wasn't calculated.", "The highest power factor is sought among the dopings of 10¹⁷ to 10²¹ per cm³ that give the coefficient the carriers' own sign, and leave the Fermi level within 0.5 eV of the gap. At 900 K it is still rising at one of those limits. At 900 K its coefficient is under 100 μV/K in size, so the carriers' own conduction of heat would leave a poor thermoelectric.", "The remaining notes are on the crystal's structure and ground state.", "At its size, the gap in r²SCAN+rVV10 is typically 20 to 40% too narrow, by our tests, and can be under half the real one."]}, "run_times": {"this_property": ["r²SCAN single point, 2 runs (8 atoms): 7 s (75 k-points) and 7 s (200 k-points) on 4 vCPUs.", "r²SCAN single point with band energies, 2 runs (8 atoms, 5×5×5 k-mesh): 8 s (bands at 3 k-points) and 20 s (bands at 70 k-points) on 4 vCPUs.", "r²SCAN+SOC single point with band energies, 4 runs (8 atoms, 75 k-points): from 12 s (bands at 16 k-points) to 37 s (bands at 84 k-points) on 16 vCPUs (AMD EPYC), summing to 90 s.", "BoltzTraP2, band interpolation and Boltzmann transport (8 atoms, 12 bands, 153 irreducible k-points): 11 s on 4 vCPUs (AMD EPYC).", "BoltzTraP2, band interpolation and search for valleys (8 atoms, 12 bands, 153 irreducible k-points): 10 s on 4 vCPUs (AMD EPYC).", "Together these used 28 vCPU-minutes."]}}